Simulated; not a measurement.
{"formula": "C26H28CdN4O8", "space_group": "P-1", "property": "relaxed structure and formation energy", "method": {"name": "r²SCAN+rVV10", "program": "dft", "known_error": "On molecular and organic crystals with hydrogen in our tests, none with a Hubbard U, it put 14 formation energies 0.1 eV per atom below their measured enthalpies, and made volumes 5% too small, on average. Its competing phases and elements may have used one too. Put on one zero, their energies agreed within 0.13 meV per atom in nine of ten, but about one magnetic run in fifty ended in another state."}, "notes": ["The hull is built from a list of measured and predicted phases of these elements, in the same method. Most of those were relaxed by a learned potential and then loosely by DFT, which in a few left the potential's cell as it was.", "The formation energy leaves out zero-point energy, which matters with so much hydrogen, and in our tests those of compounds rich in N–H bonds lay 0.06 to 0.19 eV per atom below their measured enthalpies.", "An organic compound can lie far above the hull and still keep, since its bonds change only over high barriers.", "The groups are judged by their atoms' distances, and leave out bonds to metals.", "A label such as N1 counts that element's sites, in the structure's order.", "The formation energy is relative to N₂ molecules, H₂ molecules, hcp Cd, graphite and O₂ molecules.", "Our list of phases has no other structure of this formula, so none was compared.", "The gap in r²SCAN+rVV10 is typically 20 to 30% too narrow, by our tests."], "values": {"formation_energy_eV_per_atom": -0.315, "energy_above_hull_meV_per_atom": 161, "cohesive_energy_eV_per_atom": 4.93, "band_gap_eV": 2.93, "gap_is_direct": true, "least_direct_gap_eV": 2.93, "density_g_per_cm3": 1.69, "volume_Å3_per_atom": 9.31, "magnetic_order": "none", "covalent_groups_of_non_metals_per_formula_unit": {"C9H10N2O": 2, "C8H4O4": 1, "H2O": 2}, "dimensions_of_bonding": 1, "is_polar": false, "nearest_neighbours_Å": {"H–O": 0.98, "N–H": 1.02, "H–C": 1.08, "C–O": 1.26, "N–C": 1.32, "C–C": 1.39, "N–Cd": 2.28}, "neighbours": {"N1": "2 C at 1.32 and 1.38 Å (106° apart) and 1 Cd at 2.28 Å", "N2": "1 H at 1.02 Å and 2 C at 1.35 and 1.38 Å (C–N–C 108°)", "H1, H2, H3, H4, H5, H6, H7, H8, H12, H13 and H14": "1 C at 1.08 to 1.10 Å", "H9": "1 O at 0.99 Å, facing 1 O at 1.71 Å (O–H···O 169°)", "H10": "1 N at 1.02 Å, facing 1 O at 1.88 Å (N–H···O 158°)", "H11": "1 O at 0.98 Å, facing 1 O at 1.81 Å (O–H···O 159°)", "Cd": "2 N at 2.28 Å and 4 O (2 at 2.31 and 2 at 2.34 Å) [CdN₂O₄ octahedron, angles 86 to 94°]", "C1": "2 H at 1.10 Å (107° apart), 1 O at 1.41 Å and 1 C at 1.48 Å (O–C–C 108°)", "C2": "2 N at 1.32 and 1.35 Å and 1 C at 1.48 Å", "C3, C6, C8, C10, C11 and C12": "1 H at 1.08 Å and 2 C at 1.39 to 1.40 Å (C–C–C 117 to 122°)", "C4 and C7": "1 N at 1.38 Å and 2 C at 1.39 to 1.41 Å", "C5": "3 H (1 at 1.09 and 2 at 1.10 Å) and 1 O at 1.41 Å", "C9": "2 O at 1.26 and 1.27 Å (125° apart) and 1 C at 1.50 Å", "C13": "3 C (2 at 1.40 and 1 at 1.50 Å)", "O1": "1 C at 1.26 Å and 1 Cd at 2.31 Å (C–O–Cd 126°)", "O2": "2 C at 1.41 Å (110° apart)", "O3": "2 H at 0.98 and 0.99 Å (107° apart) and 1 Cd at 2.34 Å", "O4": "1 C at 1.27 Å"}, "lowest_mixture_of_other_formulas": [{"formula": "NH3·H2O", "space_group": "Pbca", "share_of_atoms": 0.418, "formation_energy_eV_per_atom": -0.675}, {"formula": "C", "share_of_atoms": 0.381}, {"formula": "H2O", "space_group": "R-3", "share_of_atoms": 0.09, "formation_energy_eV_per_atom": -1.067, "structure_is_from": "the Materials Project"}, {"formula": "Cd(OH)2", "space_group": "Cm", "share_of_atoms": 0.075, "formation_energy_eV_per_atom": -1.19, "structure_is_from": "the Materials Project"}, {"formula": "CH4", "space_group": "I-43m", "share_of_atoms": 0.037, "formation_energy_eV_per_atom": -0.258, "structure_is_from": "the Materials Project"}], "energy_above_that_mixture_meV_per_atom": 161}, "structure": {"cell": {"a": 7.337, "b": 8.698, "c": 11.028, "alpha": 95.07, "beta": 102.85, "gamma": 112.11}, "sites": [["N", "2i", 0.127, 0.2812, 0.994], ["N", "2i", 0.2772, 0.5604, 0.0555], ["H", "2i", -0.0084, 0.312, 0.2058], ["H", "2i", 0.0677, 0.4636, 0.4196], ["H", "2i", 0.0963, 0.1387, 0.7437], ["H", "2i", 0.2493, 0.3401, 0.2643], ["H", "2i", 0.2154, 0.0852, 0.4226], ["H", "2i", 0.2391, 0.3252, 0.5982], ["H", "2i", 0.2292, 0.6837, 0.453], ["H", "2i", 0.3393, 0.5319, 0.4568], ["H", "2i", 0.3161, 0.9326, 1.002], ["H", "2i", 0.3264, 0.6761, 0.1119], ["H", "2i", 0.3553, 0.0151, 0.8831], ["H", "2i", 0.3533, 0.1019, 0.6546], ["H", "2i", 0.4105, 0.6347, 0.6684], ["H", "2i", 0.4477, 0.7691, 0.8847], ["Cd", "1a", 0, 0, 0], ["C", "2i", 0.1507, 0.3972, 0.2149], ["C", "2i", 0.1819, 0.4104, 0.0873], ["C", "2i", 0.1727, 0.2748, 0.7737], ["C", "2i", 0.1908, 0.3511, 0.8948], ["C", "2i", 0.2093, 0.5592, 0.4092], ["C", "2i", 0.2518, 0.38, 0.6936], ["C", "2i", 0.2869, 0.5282, 0.9329], ["C", "2i", 0.3399, 0.048, 0.4576], ["C", "2i", 0.3405, 0.9819, 0.2316], ["C", "2i", 0.3486, 0.5562, 0.733], ["C", "2i", 0.3697, 0.6335, 0.8539], ["C", "2i", 0.4152, 0.0562, 0.5861], ["C", "2i", 0.424, 0.9916, 0.3705], ["O", "2i", 0.2156, 0.0477, 0.2005], ["O", "2i", 0.2009, 0.5608, 0.2803], ["O", "2i", 0.2478, 0.9524, 0.9206], ["O", "2i", 0.402, 0.9096, 0.154]], "relaxed_in": "r²SCAN+rVV10", "before_relaxation": {"source": "a measured one from the Crystallography Open Database", "space_group": "P-1", "cell": {"a": 7.622, "b": 8.714, "c": 11.082, "alpha": 94.12, "beta": 103.5, "gamma": 111.32}, "sites": [["N", "2i", 0.1281, 0.2802, 0.9982], ["N", "2i", 0.2735, 0.5555, 0.0582], ["H", "2i", 0.003, 0.3399, 0.2053], ["H", "2i", 0.0709, 0.4999, 0.4074], ["H", "2i", 0.1183, 0.1627, 0.7543], ["H", "2i", 0.2058, 0.3254, 0.2575], ["H", "2i", 0.2283, 0.0625, 0.4275], ["H", "2i", 0.2594, 0.3353, 0.6239], ["H", "2i", 0.2599, 0.6657, 0.4521], ["H", "2i", 0.2782, 0.4921, 0.4496], ["H", "2i", 0.308, 0.939, 0.9913], ["H", "2i", 0.317, 0.6518, 0.1051], ["H", "2i", 0.328, 0.004, 0.883], ["H", "2i", 0.3536, 0.0767, 0.6407], ["H", "2i", 0.4159, 0.6216, 0.6892], ["H", "2i", 0.4383, 0.7445, 0.8871], ["Cd", "1a", 0, 0, 0], ["C", "2i", 0.1427, 0.393, 0.215], ["C", "2i", 0.1793, 0.4071, 0.0889], ["C", "2i", 0.1815, 0.2778, 0.7809], ["C", "2i", 0.1946, 0.3517, 0.8997], ["C", "2i", 0.2059, 0.5525, 0.408], ["C", "2i", 0.2657, 0.3816, 0.7039], ["C", "2i", 0.288, 0.525, 0.9375], ["C", "2i", 0.3376, 0.037, 0.4562], ["C", "2i", 0.339, 0.9783, 0.2308], ["C", "2i", 0.3608, 0.5552, 0.7436], ["C", "2i", 0.3743, 0.6294, 0.8605], ["C", "2i", 0.4132, 0.0459, 0.5844], ["C", "2i", 0.4231, 0.9906, 0.3706], ["O", "2i", 0.2081, 0.0342, 0.1984], ["O", "2i", 0.2183, 0.5525, 0.285], ["O", "2i", 0.2438, 0.956, 0.9221], ["O", "2i", 0.4052, 0.9134, 0.1558]]}}, "measured": ["Measured at an unlisted temperature: a = 7.622 Å, b = 8.714 Å, c = 11.082 Å, α = 94.12°, β = 103.50° and γ = 111.32° (Acta Crystallographica E, 2007; COD 2211912). The relaxed volume is 5.0% smaller. In the measured cell, the relaxed fractional coordinates put every atom but H within 0.18 Å of its measured place, and every H within 0.46 Å. A measured place of H is often rough, above all where it was found with X-rays, which hardly see H and put it too near the atom that it is bonded to."], "notes_on_the_results": {"notes": ["DFT reaches this structure both by itself and after a learned potential has taken the relaxation's first steps. No distortion of lower symmetry was looked for, except any that an order of spins or orbitals brings, so the crystal may be unstable against one.", "The strongest bonds, judged by their lengths, form chains, and the shortest contact between those is H–O at 1.81 Å. Between atoms other than H it is O–O at 2.74 Å.", "No moments survive from a start with parallel spins.", "The band gap is direct, at the zone-boundary point k = (0.5, 0, 0). The conduction bands are as low at the zone-boundary point k = (−0.5, 0.5, 0.5), to within 0.01 eV. Here k is in the reciprocal axes of the conventional cell."]}, "run_times": {"relaxation_and_ground_state": ["The learned potential PET-MAD, first guess at the structure, which DFT may not use (67 atoms): 75 s on 4 vCPUs (AMD EPYC).", "r²SCAN+rVV10 single point, 2 runs (67 atoms, 18 k-points, spin-polarised): 21 to 30 s each on 16 vCPUs (AMD EPYC).", "r²SCAN+rVV10 relaxation, 4 runs (67 atoms): from 23 s (12 k-points, 11 steps) to 68 s (12 k-points, 9 steps) on 16 vCPUs, summing to 2.9 min.", "r²SCAN+rVV10 single point with band energies, 3 runs (67 atoms, 18 k-points): from 16 s (bands at 30 k-points) to 35 s (bands at 96 k-points) on 16 vCPUs (AMD EPYC), summing to 71 s.", "Together these used 84 vCPU-minutes."]}}